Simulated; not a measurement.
{"formula": "BaIrV2O8", "space_group": "P-3", "property": "phonon spectrum", "method": {"name": "harmonic phonons by finite displacements in r²SCAN", "program": "Our DFT code for the forces and phonopy 4.13 for the interpolation, with our own scripts for the force constants and sums", "known_error": "In our tests of r²SCAN, 11 of 136 crystals with a measured structure had an imaginary mode, and in 7 crystals whose lowest mode was at 20i to 73i cm⁻¹, VASP's lay within 9 cm⁻¹ of it."}, "notes": ["The force constants are from frozen waves at 4 distinct wavevectors, on a superlattice that is at least 10 Å across.", "The zone's boundary is listed only where a wave doubles the cell.", "The dispersion's lines are in the reciprocal axes of the conventional cell, and run from Γ up to the wave that doubles the primitive cell. A point with * is interpolated, which is least sure for the lowest branches, and can make a real mode imaginary. Without the LO–TO splitting, its longitudinal modes may be too low at ζ = 0, and any interpolated point is less sure.", "A negative frequency is an imaginary one.", "The values leave out spin–orbit coupling.", "The remaining notes are on the crystal's structure and ground state.", "The ground state's two gaps alone don't show whether spin–orbit coupling has inverted the bands.", "The magnetic orders were compared without spin–orbit coupling, which is strong on Ir, and can change which is lowest.", "r²SCAN can choose the wrong magnetic order, or give one to a crystal that really has none."], "caution": "Some of these results are doubtful; see the notes after them.", "structure": {"cell": {"a": 5.269, "c": 7.353}, "sites": [["Ba", "1a", 0, 0, 0], ["Ir", "1b", 0, 0, 0.5], ["V", "2d", "1/3", "2/3", 0.2706], ["O", "2d", "1/3", "2/3", 0.0459], ["O", "6g", 0.0616, 0.3189, 0.3352]], "relaxed_in": "r²SCAN", "starting_structure": "a calculated one from the Alexandria database"}, "values": {"has_imaginary_modes": true, "most_imaginary_frequency_cm-1": -228, "most_imaginary_at": "A", "highest_frequency_cm-1": 946, "optical_frequencies_at_gamma_cm-1": [-212, -212, 67, 67, 120, 146, 149, 149, 171, 171, 220, 251, 251, 267, 267, 311, 321, 351, 351, 357, 382, 382, 406, 475, 475, 590, 590, 734, 734, 830, 893, 903, 944], "frequencies_at_zone_boundary_cm-1": {"A": [-228, -228, 51, 51, 53, 53, 73, 94, 122, 122, 151, 208, 208, 218, 250, 250, 261, 261, 303, 324, 354, 357, 357, 374, 374, 417, 479, 479, 589, 589, 735, 735, 835, 863, 908, 946], "L": [-154, 46, 65, 72, 81, 90, 94, 121, 139, 176, 196, 201, 209, 212, 225, 240, 260, 270, 302, 328, 334, 343, 357, 396, 436, 477, 482, 498, 541, 666, 740, 768, 829, 831, 911, 911], "M": [-96, 49, 55, 65, 88, 88, 100, 119, 126, 189, 190, 193, 211, 220, 227, 229, 255, 268, 297, 324, 345, 346, 350, 390, 429, 478, 484, 494, 542, 665, 740, 766, 812, 839, 906, 915]}, "dispersion_cm-1": {"(ζ, 0, 0)": {"ζ = 0": [-212, -212, 0, 0, 0, 67, 67, 120, 146, 149, 149, 171, 171, 220, 251, 251, 267, 267, 311, 321, 351, 351, 357, 382, 382, 406, 475, 475, 590, 590, 734, 734, 830, 893, 903, 944], "ζ = 1/4*": [-163, -81, -27, 39, 47, 70, 75, 110, 131, 155, 157, 192, 201, 220, 234, 246, 267, 299, 309, 319, 330, 340, 360, 375, 412, 445, 478, 484, 573, 631, 716, 739, 832, 875, 904, 930], "ζ = 1/2": [-96, 49, 55, 65, 88, 88, 100, 119, 126, 189, 190, 193, 211, 220, 227, 229, 255, 268, 297, 324, 345, 346, 350, 390, 429, 478, 484, 494, 542, 665, 740, 766, 812, 839, 906, 915]}, "(ζ, ζ, 0)": {"ζ = 0": [-212, -212, 0, 0, 0, 67, 67, 120, 146, 149, 149, 171, 171, 220, 251, 251, 267, 267, 311, 321, 351, 351, 357, 382, 382, 406, 475, 475, 590, 590, 734, 734, 830, 893, 903, 944], "ζ = 1/3*": [-50, 57, 57, 66, 66, 88, 122, 122, 152, 189, 189, 205, 207, 207, 230, 247, 272, 272, 321, 325, 325, 346, 346, 356, 457, 473, 473, 497, 621, 621, 683, 784, 831, 831, 910, 910], "ζ = 1/2": [-96, 49, 55, 65, 88, 88, 100, 119, 126, 189, 190, 193, 211, 220, 227, 229, 255, 268, 297, 324, 345, 346, 350, 390, 429, 478, 484, 494, 542, 665, 740, 766, 812, 839, 906, 915]}, "(0, 0, ζ)": {"ζ = 0": [-212, -212, 0, 0, 0, 67, 67, 120, 146, 149, 149, 171, 171, 220, 251, 251, 267, 267, 311, 321, 351, 351, 357, 382, 382, 406, 475, 475, 590, 590, 734, 734, 830, 893, 903, 944], "ζ = 1/4*": [-220, -220, 32, 32, 44, 64, 64, 111, 130, 130, 149, 194, 194, 219, 250, 250, 265, 265, 307, 323, 353, 353, 355, 379, 379, 412, 477, 477, 589, 589, 735, 735, 833, 876, 908, 946], "ζ = 1/2": [-228, -228, 51, 51, 53, 53, 73, 94, 122, 122, 151, 208, 208, 218, 250, 250, 261, 261, 303, 324, 354, 357, 357, 374, 374, 417, 479, 479, 589, 589, 735, 735, 835, 863, 908, 946]}}, "density_of_states": {"bin_width_cm-1": 50, "percent_of_modes": [4, 10, 7, 8, 11, 6, 11, 6, 3, 8, 0, 3, 2, 1, 4, 1, 4, 1, 6], "percent_imaginary": 5.1}, "mean_frequency_cm-1": null, "zero_point_energy_meV_per_atom": null, "vibrational_entropy_J_per_K_mol_atoms": null, "isochoric_heat_capacity_J_per_K_mol_atoms": null}, "ground_state": {"method": "r²SCAN", "program": "our DFT code", "energy_above_hull_meV_per_atom": 59, "magnetic_order": "antiferromagnetic", "kind_of_order_is_decided_in_this_method": false}, "notes_on_the_results": {"notes": ["With so small a gap the electrons are smeared by 0.15 eV, as a metal's are, which can put some of them across it.", "The band gap in r²SCAN is too small for Born charges, so the LO–TO splitting is left out near Γ, and the top of each band of modes may be too low. So may the highest frequency, and any gap between the bands may be too wide or not be real.", "There are imaginary modes at 4 of the 4 wavevectors that were calculated. The lowest calculated mode is 228i cm⁻¹ at A. It has 94% of its kinetic energy on O. O moves furthest. So the crystal would distort at 0 K, unless zero-point motion prevents it. Heat can make such a structure stable, which harmonic phonons can't show.", "The sums over the modes don't count as values, since they need every mode to be real. With every imaginary mode, which is 5.1% of all, taken as a real one of the same size, the sums over the zone give a mean frequency of 357 cm⁻¹, a zero-point energy of 66.4 meV per atom, and at 298 K an entropy of 23.1 and a heat capacity of 19.0 J/(K·mol of atoms). The lowest gap in the spectrum runs from 499 to 541 cm⁻¹.", "The forces are those of its calculated antiferromagnetic order at 0 K.", "The remaining notes are on the crystal's structure and ground state.", "The magnetic order is undecided, since the lowest states are too close to rank with confidence.", "Without a U, the gap in r²SCAN of a compound with moments on an open d shell can be several times too narrow.", "Spin–orbit coupling takes the ground state's largest spin moment from 0.45 to 0.17 μB."]}, "run_times": {"this_property": ["Our DFT code, r²SCAN single point, 60 runs (spin-polarised): from 30 s (24 atoms, 192 k-points) to 6.4 min (48 atoms, 96 k-points) on 16 vCPUs, summing to 3.1 h.", "phonopy, phonon spectrum and thermal properties from given force constants (12 atoms): 2 s on 4 vCPUs (AMD EPYC).", "phonopy, phonon density of states from given force constants (12 atoms): 2 s on 4 vCPUs (AMD EPYC).", "phonopy, phonon dispersion from given force constants (12 atoms): 2 s on 4 vCPUs (AMD EPYC).", "Together these used 50 vCPU-hours."]}}